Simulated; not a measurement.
{"formula": "ZrTi2Ni2Pd2As4", "space_group": "Pm", "property": "Bader charges", "method": {"name": "r²SCAN, with Bader's analysis of the density", "program": "our DFT code", "known_error": "In our tests on over 100 crystals, our DFT code's and VASP's mean charges of an element differed by 0.01 e in the median, and by about 0.3 e at most, in perchlorates, where our DFT code's match a calculation with all the electrons."}, "notes": ["Sites are numbered by element in the order of the structure's list, and are given only where an element's atoms differ by 0.05 e or more.", "A Bader charge is not an oxidation state: in a salt it's usually smaller, and in an alloy it also counts how the atoms share the space.", "Our own script averages the atoms' charges, and gives any maximum of the density on a bond between two like atoms of a non-metal or metalloid to those atoms.", "Electrons between the atoms, as in an electride, count as an atom's unless the density has a maximum there."], "structure": {"cell": {"a": 6.358, "b": 3.758, "c": 7.407, "beta": 91.71}, "sites": [["Zr", "1a", 0, 0, 0], ["Ti", "1a", 0.5018, 0, 0.1364], ["Ti", "1b", 0.9278, 0.5, 0.6333], ["Ni", "1a", 0.6009, 0, 0.7602], ["Ni", "1b", 0.3214, 0.5, 0.8754], ["Pd", "1a", 0.0986, 0, 0.3857], ["Pd", "1b", 0.8134, 0.5, 0.2577], ["As", "1a", 0.2283, 0, 0.6984], ["As", "1a", 0.6794, 0, 0.4562], ["As", "1b", 0.2412, 0.5, 0.1912], ["As", "1b", 0.6937, 0.5, 0.9276]], "relaxed_in": "r²SCAN", "starting_structure": "a calculated one from the Open Quantum Materials Database"}, "values": {"mean_charges_e": {"Zr": 1.6, "Ti": 1.46, "Ni": -0.12, "Pd": -0.46, "As": -0.84}, "charges_of_unlike_sites_e": {"Ni1": -0.08, "Ni2": -0.17, "Pd1": -0.39, "Pd2": -0.54, "As1": -0.79, "As2": -0.58, "As3": -0.91, "As4": -1.07}, "mean_basin_volumes_Å3": {"Zr": 13.5, "Ti": 10.5, "Ni": 13.0, "Pd": 17.5, "As": 20.3}}, "ground_state": {"method": "r²SCAN", "program": "our DFT code", "energy_above_hull_meV_per_atom": 34, "magnetic_order": "none"}, "run_times": {"this_property": ["Our DFT code, r²SCAN single point with Bader charges (11 atoms, 480 k-points): 30 s on 16 vCPUs (AMD EPYC)."]}}